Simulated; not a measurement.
{"formula": "Sc4Mg3Rh", "space_group": "P4/mmm", "property": "orbital make-up of the electronic states", "method": {"name": "r²SCAN, with Löwdin's projections of the states", "program": "our DFT code", "known_error": "In our tests on 61 crystals, our DFT code and VASP agreed within 0.05 eV on a centre and 1 point on a share nine times in ten, but another choice of orbitals often changes a share by 10 to 60% of itself, and typically moves a centre by 0.1 eV, or by 0.3 for an early metal's d and 0.7 for a metal's p."}, "notes": ["Our DFT code projects the states on free atoms' orbitals, made orthogonal by Löwdin's method, and our own script averages over energy, so counts and shares are approximate.", "A shell's centre is the mean energy of the middle 80% of its filled states, over all its element's atoms, and its marks are the means around their 10% and 90% points. Its count includes its share of the bonds, so a formally empty shell has one too.", "Energies are from the Fermi level, and states are counted down to −12 eV, or −17 for Sc 3d. A shell may have gaps between its marks, so its centre is a mean and needn't be a level. Weight in a distant band can pull a mark far out, and the centre too.", "Densities of states are of both spins, and are converged to about 5%, except beside narrow peaks and in dips. Those at the Fermi level are averaged over about 0.1 eV, so beside a steep edge they take in its tail.", "The rest of the states lies in shells that aren't named, such as most elements' outer s, or in no orbital, as between the atoms. Most metals' empty p shells aren't projected on, so their neighbours' counts and shares take in part of that weight.", "The d shell of Sc is wide enough to take in part of the neighbours' states, so its weight in the filled states and at the Fermi level can be too high."], "caution": "The crystal's structure or ground state is in some doubt; see the notes after the results.", "structure": {"cell": {"a": 3.328, "c": 15.595}, "sites": [["Sc", "2g", 0, 0, 0.1339], ["Sc", "2g", 0, 0, 0.4025], ["Mg", "1c", 0.5, 0.5, 0], ["Mg", "2h", 0.5, 0.5, 0.265], ["Rh", "1d", 0.5, 0.5, 0.5]], "relaxed_in": "r²SCAN", "starting_structure": "a calculated one from the Alexandria database"}, "values": {"filled_shells": {"Sc 3d": {"electrons_per_atom": 2.0, "centre_eV": -1.3, "lower_mark_eV": -3.3, "upper_mark_eV": -0.1}, "Rh 4d": {"electrons_per_atom": 8.4, "centre_eV": -2.88, "lower_mark_eV": -3.8, "upper_mark_eV": -1.8}}, "states_at_the_fermi_level_per_eV_per_atom": 0.79, "mean_states_per_eV_per_atom_in_ranges_from_the_fermi_level": {"−1.5 to 0 eV": 0.7, "−0.3 to 0 eV": 0.96, "0 to 0.3 eV": 0.64, "0 to 1.5 eV": 1.0}, "shares_at_the_fermi_level_percent": {"Sc 3d": 67, "Rh 4d": 9, "the rest": 24}, "states_at_the_fermi_level_per_eV_per_atom_of_its_element": {"Sc 3d": 1.05, "Rh 4d": 0.58}}, "ground_state": {"method": "r²SCAN", "program": "our DFT code", "energy_above_hull_meV_per_atom": 16, "magnetic_order": "antiferromagnetic", "kind_of_order_is_decided_in_this_method": false}, "notes_on_the_results": {"notes": ["Within 1.5 eV of the Fermi level the density of states, per eV and atom and averaged over about 0.1 eV, is highest (1.49) at +1.15 eV. Within 1.5 eV of the Fermi level it is lowest (0.44) at −1.25 eV.", "The remaining notes are on the crystal's structure and ground state.", "The magnetic order is undecided, since the lowest states are too close to rank with confidence. DFT often gives a metal weak moments that the real one lacks, so this one's may not be real."]}, "run_times": {"this_property": ["Our DFT code, r²SCAN single point with density of states (8 atoms, 363 k-points, 2,000-point k-mesh for the density of states, spin-polarised): 52 s on 16 vCPUs (AMD EPYC)."]}}